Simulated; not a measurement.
{"formula": "MnFe3P4", "space_group": "Pm", "property": "plasma frequency and Fermi velocity", "method": {"name": "r²SCAN", "program": "The DFT code and BoltzTraP2 26.3.1", "known_error": "In our tests on 28 metals, its plasma frequencies missed the measured ones by 13% in the median and were mostly too high, most of all in the magnets Fe and FeSn, at 1.7 and 2.6 times the measured."}, "notes": ["BoltzTraP2 interpolated the bands from 296 irreducible k-points. The sums over the Fermi surface are at 300 K, without spin–orbit coupling. The plasma frequency is Drude's, unscreened. All electrons are taken to have one mean free path λ, which isn't calculated. Correlations that make electrons heavier are left out.", "These are the figures of the magnetic order that is given, and can change much with that order.", "The remaining notes are on the crystal's structure and ground state.", "r²SCAN puts the magnetic metals Cr, Fe and Co too low in energy beside many of their compounds, so one that has been made can seem unstable, most of all where that element is among its competing phases.", "r²SCAN can give a metal moments that are too large, or that the real one lacks, and can choose the wrong order."], "structure": {"cell": {"a": 5.172, "b": 3.095, "c": 5.765, "beta": 90.12}, "sites": [["Mn", "1a", 0, 0, 0], ["Fe", "1a", 0.4982, 0, 0.0988], ["Fe", "1b", 0.4961, 0.5, 0.5024], ["Fe", "1b", 0.9963, 0.5, 0.6019], ["P", "1a", 0.1919, 0, 0.3703], ["P", "1a", 0.686, 0, 0.7291], ["P", "1b", 0.3109, 0.5, 0.8674], ["P", "1b", 0.802, 0.5, 0.2345]], "relaxed_in": "r²SCAN", "starting_structure": "a calculated one from the Open Quantum Materials Database"}, "values": {"plasma_frequency_eV": 1.68, "rms_fermi_velocity_1e5_m_per_s": 1.64, "resistivity_times_mean_free_path_1e-16_ohm_m2": 33.1, "lowest_plasma_frequency_eV": 1.25, "highest_plasma_frequency_eV": 2.09, "resistivity_times_mean_free_path_along_best_axis_1e-16_ohm_m2": 18.2, "resistivity_times_mean_free_path_along_worst_axis_1e-16_ohm_m2": 66.9}, "ground_state": {"method": "r²SCAN", "program": "dft", "energy_above_hull_meV_per_atom": 23, "magnetic_order": "antiferromagnetic"}, "notes_on_the_results": {"notes": ["The plasma frequency is 2.09 eV along b, 1.60 at 3° from [10−1] and 1.25 at 9° from [101], with a root mean square of 1.68. On their own k-mesh, these sums have 0.46 states per eV and atom at the Fermi level.", "The resistivity times λ is 18.2 × 10⁻¹⁶ Ω m² along b, 48.3 at 5° from [10−1] and 66.9 at 11° from [101], with a harmonic mean of 33.1."]}, "run_times": {"this_property": ["r²SCAN single point with band energies, 3 runs (16 atoms, 462 k-points, spin-polarised): from 48 s (bands at 114 k-points) to 95 s (bands at 320 k-points) on 16 vCPUs (AMD EPYC), summing to 3.7 min.", "BoltzTraP2, band interpolation and Boltzmann transport, 2 runs (16 atoms, 10 bands): 5 s (114 irreducible k-points) and 5 s (296 irreducible k-points) on 4 vCPUs (AMD EPYC).", "Together these used 59 vCPU-minutes."]}}